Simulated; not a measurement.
{"formula": "LaPdP", "space_group": "I4_1md", "property": "electric field gradients and quadrupole couplings", "method": {"name": "r²SCAN", "program": "dft", "known_error": "In our tests on 74 crystals, 83 quadrupole couplings of various elements lay typically 10% from the measured ones, and within 25% four times in five, though small ones can be far off."}, "notes": ["The gradients are for atoms at rest. Vzz is the tensor's principal value of largest size. A coupling is the size of eQVzz/h, for the isotope's tabulated quadrupole moment Q (Stone, IAEA, INDC(NDS)-0833, 2021)."], "caution": "Some of these results are doubtful; see the notes after them.", "structure": {"cell": {"a": 4.156, "c": 14.784}, "sites": [["La", "4a", 0, 0, 0], ["Pd", "4a", 0, 0, 0.4156], ["P", "4a", 0, 0, 0.5821]], "relaxed_in": "r²SCAN", "starting_structure": "a calculated one from the Alexandria database"}, "values": {"sites": {"La": {"Vzz_1e21_V_per_m2": -4.81, "asymmetry": 0.15, "Vzz_axis": "at right angles to c", "isotope": "139La", "quadrupole_coupling_size_MHz": 23.9, "highest_NQR_line_MHz": 5.12}, "Pd": {"Vzz_1e21_V_per_m2": null}, "P": {"Vzz_1e21_V_per_m2": -2.78, "asymmetry": 0.32}}}, "ground_state": {"method": "r²SCAN", "program": "dft", "energy_above_hull_meV_per_atom": 25, "magnetic_order": "none"}, "notes_on_the_results": {"notes": ["In 10²¹ V/m², Vzz comes out as +23.4 (asymmetry 0.01) at Pd. That isn't given as a value, since it's what is left of large parts that cancel, on which our codes have disagreed.", "At P, a coarser mesh of k-points may change the gradient by up to a quarter, or by 0.04 × 10²¹ V/m² where it is small.", "The remaining notes are on the crystal's structure and ground state.", "The crystal lies 25 meV per atom above another structure of this formula, one from the Materials Project in space group P6_3/mmc."]}, "run_times": {"this_property": ["r²SCAN single point with electric field gradients (6 atoms, 3,087 k-points): 12 s on 16 vCPUs (Intel Xeon).", "r²SCAN single point with electric field gradients (6 atoms, 1,728 k-points): 27 s on 4 vCPUs (Intel Xeon).", "Together these used 5.0 vCPU-minutes."]}}